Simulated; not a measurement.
{"formula": "Sr3Ni2Sb4", "space_group": "C2/m", "property": "Mössbauer parameters", "of": {"nucleus": "121Sb"}, "method": {"name": "r²SCAN+rVV10", "program": "dft", "known_error": "In our tests its isomer shifts missed 16 measured ones by 0.5 mm/s on average, and its quadrupole couplings missed 83 measured ones of various elements, three of them Sb's, by 10% in the median."}, "notes": ["The parameters are for atoms at rest. Velocities are for the γ ray of 37.13 keV. The coupling is eQVzz, for the ground level's tabulated quadrupole moment Q of −543 mb (Stone, IAEA, INDC(NDS)-0833, 2021). A site's number counts its element's sites in the structure's order.", "The isomer shift is against InSb, from the density at the nucleus by a straight line that is fitted to the measured shifts of 16 sites. In our tests that line put InSb itself at +0.47 mm/s, and not at zero. How well it ranks similar crystals hasn't been tested.", "Spin–orbit coupling is left out, which can move the gradients at and beside Sb. In our tests it moved some heavy elements' by next to nothing, and Bi's in Bi₂Se₃ by over half.", "Where the asymmetry is near 1, the signs and Vzz's axis say little."], "values": {"sites": {"Sb1": {"isomer_shift_mm_per_s": 1.25, "quadrupole_coupling_mm_per_s": -14.58, "Vzz_1e21_V_per_m2": 33.3, "asymmetry": 0.02, "Vzz_axis": "at 69° to its shortest bond (to Ni)"}, "Sb2": {"isomer_shift_mm_per_s": -0.18, "quadrupole_coupling_mm_per_s": 14.29, "Vzz_1e21_V_per_m2": -32.6, "asymmetry": 0.84, "Vzz_axis": "at 72° to its shortest bond (to Ni)"}}, "mean_isomer_shift_mm_per_s": 0.54}, "structure": {"cell": {"a": 12.176, "b": 4.536, "c": 8.961, "beta": 97.9}, "sites": [["Sr", "2a", 0, 0, 0], ["Sr", "4i", 0.348, 0, 0.3447], ["Ni", "4i", 0.4024, 0, 0.7197], ["Sb", "4i", 0.073, 0, 0.3752], ["Sb", "4i", 0.2801, 0, 0.9096]], "relaxed_in": "r²SCAN+rVV10", "starting_structure": "a calculated one from the Alexandria database"}, "ground_state": {"method": "r²SCAN+rVV10", "program": "dft", "energy_above_hull_meV_per_atom": 90, "magnetic_order": "none"}, "notes_on_the_results": {"notes": ["By Löwdin's projections, Sb1's valence shell holds 1.50 s and 3.77 p electrons, of which the p orbital along the axis of Vzz holds 1.04 electrons, and the two across it 1.37 each on average; Sb2's valence shell holds 1.57 s and 3.55 p electrons, of which the p orbital along the axis of Vzz holds 1.44 electrons, and the two across it 1.06 each on average. These counts move charge from anions to cations, so they compare only between sites with like neighbours, and to about 0.03 electron. In our tests such counts followed large changes of a gradient, but not always those of about 10%. In a few test crystals an s electron was worth about −19 mm/s of shift, and a p electron +1."]}, "run_times": {"this_property": ["r²SCAN+rVV10 single point with electric field gradients, 2 runs (9 atoms): 44 s (784 k-points) and 69 s (1,620 k-points) on 16 vCPUs (Intel Xeon).", "r²SCAN+rVV10 single point (9 atoms, 384 k-points): 17 s on 16 vCPUs (AMD EPYC).", "Together these used 35 vCPU-minutes."]}}